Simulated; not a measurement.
{"formula": "Ca3AgO4", "space_group": "Pm-3m", "property": "orbital make-up of the electronic states", "method": {"name": "r²SCAN, with Löwdin's projections of the states", "program": "our DFT code", "known_error": "In our tests on 61 crystals, our DFT code and VASP agreed within 0.05 eV on a centre and 1 point on a share nine times in ten, but another choice of orbitals often changes a share by 10 to 60% of itself, and typically moves a centre by 0.1 eV, or by 0.3 for an early metal's d and 0.7 for a metal's p."}, "notes": ["Our DFT code projects the states on free atoms' orbitals, made orthogonal by Löwdin's method, and our own script averages over energy, so counts and shares are approximate.", "A shell's centre is the mean energy of the middle 80% of its filled states, over all its element's atoms, and its marks are the means around their 10% and 90% points. Its count includes its share of the bonds, so a formally empty shell has one too.", "What a shell has below the lowest energy that is counted, as in the 2s bands of N, O and F, is left out, so its count can be short.", "Energies are from the Fermi level, and states are counted down to −12 eV. A shell may have gaps between its marks, so its centre is a mean and needn't be a level. Weight in a distant band can pull a mark far out, and the centre too.", "Densities of states are of both spins, and are converged to about 5%, except beside narrow peaks and in dips. Those at the Fermi level are averaged over about 0.1 eV, so beside a steep edge they take in its tail.", "The rest of the states lies in shells that aren't named, such as most elements' outer s, or in no orbital, as between the atoms. Most metals' empty p shells aren't projected on, so their neighbours' counts and shares take in part of that weight.", "The empty d shell of Ca is projected on for the shares, and not for the counts.", "The d shell of Ca is wide enough to take in part of the neighbours' states, so its weight at the Fermi level can be too high."], "caution": "The crystal's structure or ground state is in some doubt; see the notes after the results.", "values": {"filled_shells": {"Ag 4d": {"electrons_per_atom": 9.6, "centre_eV": -3.57, "lower_mark_eV": -4.7, "upper_mark_eV": -1.4}, "O 2p": {"electrons_per_atom": 5.3, "centre_eV": -2.32, "lower_mark_eV": -4.2, "upper_mark_eV": -1.3}}, "states_at_the_fermi_level_per_eV_per_atom": 0.16, "mean_states_per_eV_per_atom_in_ranges_from_the_fermi_level": {"−1.5 to 0 eV": 0.31, "−0.3 to 0 eV": 0.17, "0 to 0.3 eV": 0.17, "0 to 1.5 eV": 0.083}, "shares_at_the_fermi_level_percent": {"O 2p": 61, "Ag 4d": 34, "Ca 3d": 1, "the rest": 4}, "states_at_the_fermi_level_per_eV_per_atom_of_its_element": {"Ag 4d": 0.45, "Ca 3d": 0.005, "O 2p": 0.2}}, "structure": {"cell": {"a": 4.745}, "sites": [["Ag", "1a", 0, 0, 0], ["Ca", "3c", 0, 0.5, 0.5], ["O", "1b", 0.5, 0.5, 0.5], ["O", "3d", 0.5, 0, 0]], "relaxed_in": "r²SCAN", "starting_structure": "a calculated one from the Open Quantum Materials Database"}, "ground_state": {"method": "r²SCAN", "program": "our DFT code", "energy_above_hull_meV_per_atom": 8, "magnetic_order": "none"}, "notes_on_the_results": {"notes": ["Within 1.5 eV of the Fermi level the density of states, per eV and atom and averaged over about 0.1 eV, is highest (1.26) at the lower end of that range. Within 1.5 eV of the Fermi level it is lowest (0.000) at the upper end of that range.", "The remaining notes are on the crystal's structure and ground state.", "By the formula's charges, there are holes on its Ag or its anions, which r²SCAN may spread too far. So the real crystal may have moments or a gap, as most other salts with such holes do in our calculations."]}, "run_times": {"this_property": ["Our DFT code, r²SCAN single point with density of states, 2 runs (8 atoms, 8×8×8 k-mesh, 14×14×14 k-mesh for the density of states): 34 s each on 4 vCPUs (Intel Xeon).", "Of these, the runs added for the analysis of the shells (methods run: r²SCAN) used 2.3 vCPU-minutes.", "Of these, the runs added for the analysis of the Fermi level (methods run: r²SCAN) used 2.3 vCPU-minutes.", "A calculation may also rest on runs that weren't added for it."]}}